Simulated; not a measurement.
{"formula": "Ba3Mg2Sb4", "space_group": "C2/m", "property": "phonon spectrum", "method": {"name": "harmonic phonons by finite displacements in r²SCAN+rVV10", "program": "The DFT code for the forces and phonopy 4.13 for the interpolation, with our own scripts for the force constants and sums", "known_error": "In our tests on crystals that r²SCAN makes metals without moments, the entropy at 298 K was typically 2% from the measured one and at worst 13% too low (13 crystals), the highest optical frequency at Γ, without any longitudinal shift, typically 4% and at worst 14% (14), and the zone's boundary wasn't tested."}, "notes": ["The force constants are from frozen waves at 6 distinct wavevectors, on a superlattice that is at least 9 Å across.", "The electrons are smeared by 0.15 eV, which weakens any anomaly that comes from the Fermi surface.", "On a superlattice under 10 Å across the displacements may be off by 5% or more, since it has few of the long waves on which they rest.", "The sums over the modes are given whether or not the crystal survives to each temperature, and leave out anharmonicity, thermal expansion and the electrons' part.", "The k-points can move a metal's low modes far: in our tests a denser mesh raised one by half in one metal, and made a large imaginary one real in another.", "An instability that the Fermi surface causes between the calculated wavevectors could be missed, as could a weak one to a uniform strain.", "The Debye temperature is that of a Debye spectrum with the same mean frequency, and can lie far from the usual one, which rests on the sound waves.", "The dispersion's lines are in the reciprocal axes of the conventional cell, and run from Γ up to the wave that doubles the primitive cell. A point with * is interpolated, which is least sure for the lowest branches, and can make a real mode imaginary. On a superlattice under 10 Å across, a low mode with * can be off by half or more, as one was in our test of HfVGe.", "Wavevectors q are in the reciprocal axes of the conventional cell.", "The values leave out spin–orbit coupling."], "caution": "Some of these results are doubtful; see the notes after them.", "structure": {"cell": {"a": 18.062, "b": 4.847, "c": 7.8, "beta": 112.28}, "sites": [["Ba", "2a", 0, 0, 0], ["Ba", "4i", 0.1403, 0, 0.5727], ["Mg", "4i", 0.3234, 0, 0.024], ["Sb", "4i", 0.2076, 0, 0.1935], ["Sb", "4i", 0.4892, 0, 0.3102]], "relaxed_in": "r²SCAN+rVV10", "starting_structure": "a calculated one from the Open Quantum Materials Database"}, "values": {"has_imaginary_modes": false, "highest_frequency_cm-1": 251, "optical_frequencies_at_gamma_cm-1": [58, 62, 63, 66, 69, 71, 71, 72, 82, 83, 85, 88, 96, 101, 110, 117, 118, 176, 206, 211, 217, 228, 230, 244], "frequencies_at_zone_boundary_cm-1": {"q = (1, 0, 1/2)": [36, 39, 42, 47, 63, 63, 67, 69, 71, 73, 78, 82, 88, 89, 91, 95, 98, 106, 108, 128, 176, 206, 212, 217, 228, 232, 245], "q = (1, 0, 0)": [37, 37, 42, 42, 60, 63, 64, 67, 68, 76, 76, 82, 83, 85, 85, 90, 106, 111, 111, 124, 172, 211, 212, 217, 228, 232, 244], "q = (0, 0, 1/2)": [38, 45, 46, 48, 52, 61, 66, 68, 77, 78, 79, 80, 82, 84, 85, 88, 103, 107, 121, 125, 175, 211, 214, 217, 226, 227, 251], "q = (1/2, 1/2, 1/2)": [38, 47, 48, 64, 68, 69, 71, 72, 77, 82, 82, 87, 98, 98, 101, 103, 108, 109, 118, 121, 173, 206, 207, 209, 212, 249, 250], "q = (1/2, 1/2, 0)": [55, 59, 61, 65, 66, 71, 74, 75, 78, 79, 80, 88, 90, 97, 100, 101, 102, 104, 117, 120, 173, 205, 207, 209, 214, 248, 251]}, "dispersion_cm-1": {"(ζ, 0, 0)": {"ζ = 0": [0, 0, 0, 58, 62, 63, 66, 69, 71, 71, 72, 82, 83, 85, 89, 96, 101, 110, 117, 118, 176, 206, 211, 217, 228, 230, 244], "ζ = 1/2*": [21, 21, 36, 53, 54, 62, 66, 66, 72, 73, 77, 78, 82, 88, 92, 94, 99, 111, 115, 121, 174, 208, 212, 217, 228, 231, 244], "ζ = 1": [37, 37, 42, 42, 60, 63, 64, 67, 68, 76, 76, 82, 83, 85, 85, 90, 106, 111, 111, 124, 172, 211, 212, 217, 228, 232, 244]}, "(0, ζ, 0)": {"ζ = 0": [0, 0, 0, 58, 62, 63, 66, 69, 71, 71, 72, 82, 83, 85, 89, 96, 101, 110, 117, 118, 176, 206, 211, 217, 228, 230, 244], "ζ = 1/2*": [59, 60, 61, 64, 67, 68, 72, 74, 76, 80, 83, 87, 93, 96, 99, 101, 103, 105, 116, 120, 173, 205, 206, 209, 214, 249, 249], "ζ = 1": [37, 37, 42, 42, 60, 63, 64, 67, 68, 76, 76, 82, 83, 85, 85, 90, 106, 111, 111, 124, 172, 211, 212, 217, 228, 232, 244]}, "(0, 0, ζ)": {"ζ = 0": [0, 0, 0, 58, 62, 63, 66, 69, 71, 71, 72, 82, 83, 85, 89, 96, 101, 110, 117, 118, 176, 206, 211, 217, 228, 230, 244], "ζ = 1/4*": [23, 25, 40, 49, 60, 62, 67, 69, 72, 73, 76, 82, 82, 85, 89, 94, 103, 106, 118, 123, 176, 210, 211, 217, 227, 228, 247], "ζ = 1/2": [38, 45, 46, 48, 52, 61, 66, 68, 77, 78, 79, 80, 82, 84, 85, 88, 103, 107, 121, 125, 175, 211, 214, 217, 226, 227, 251]}}, "density_of_states": {"bin_width_cm-1": 20, "percent_of_modes": [0, 3, 11, 23, 21, 12, 3, 0, 4, 0, 12, 5, 5]}, "mean_frequency_cm-1": 115, "mean_frequency_by_element_cm-1": {"Ba": 78, "Mg": 210, "Sb": 96}, "debye_temperature_of_the_mean_frequency_K": 221, "widest_gap_cm-1": 44, "branch_groups": [{"branches": 20, "range_cm-1": [0, 128], "kinetic_energy_percent": {"Sb": 53, "Ba": 45}}, {"branches": 1, "range_cm-1": [172, 176], "kinetic_energy_percent": {"Sb": 96}}, {"branches": 6, "range_cm-1": [201, 251], "kinetic_energy_percent": {"Mg": 91}}], "zero_point_energy_meV_per_atom": 21.4, "vibrational_free_energy_meV_per_atom": {"50 K": 20, "100 K": 13, "200 K": -15, "298 K": -55, "600 K": -222, "1000 K": -502}, "vibrational_entropy_J_per_K_mol_atoms": {"50 K": 7.9, "100 K": 19.1, "200 K": 34.2, "298 K": 43.6, "600 K": 60.8, "1000 K": 73.5}, "isochoric_heat_capacity_J_per_K_mol_atoms": {"50 K": 12.6, "100 K": 19.5, "200 K": 23.2, "298 K": 24.1, "600 K": 24.7, "1000 K": 24.9}, "isochoric_specific_heat_at_298_K_J_per_g_K": 0.229, "mean_on_site_force_constant_N_per_m": {"Ba": 54, "Mg": 66, "Sb": 78}, "rms_displacement_along_one_axis_at_298_K_Å": {"Ba": 0.113, "Mg": 0.115, "Sb": 0.108}, "rms_displacement_along_one_axis_at_0_K_Å": {"Ba": 0.042, "Mg": 0.061, "Sb": 0.042}, "rms_displacement_by_axis_at_298_K_Å": {"Ba": {"a": 0.114, "b": 0.111, "c": 0.119}, "Mg": {"a": 0.116, "b": 0.113, "c": 0.118}, "Sb": {"a": 0.106, "b": 0.113, "c": 0.107}}}, "ground_state": {"method": "r²SCAN+rVV10", "program": "dft", "energy_above_hull_meV_per_atom": 0, "magnetic_order": "none"}, "notes_on_the_results": {"notes": ["The zone's boundary is listed only where a wave doubles the cell. The softest mode there has 53% of its kinetic energy on Sb and 40% on Ba, and moves the atoms mostly along b.", "It's calculated as a metal, without LO–TO splitting, so if the real crystal has a gap, the top of each band of modes may be too low.", "The remaining notes are on the crystal's structure and ground state.", "The ground state's bands, in r²SCAN+rVV10, touch or overlap only slightly, and that functional can close a real gap."]}, "run_times": {"this_property": ["r²SCAN+rVV10 single point, 81 runs: from 11 s (9 atoms, 192 k-points) to 50 s (18 atoms, 96 k-points) on 16 vCPUs, summing to 43 min.", "phonopy, phonon spectrum and thermal properties from given force constants (9 atoms): 2 s on 4 vCPUs (Intel Xeon).", "phonopy, phonon density of states from given force constants (9 atoms): 2 s on 4 vCPUs (Intel Xeon).", "phonopy, phonon dispersion from given force constants (9 atoms): 1 s on 4 vCPUs (Intel Xeon).", "Together these used 12 vCPU-hours."]}}